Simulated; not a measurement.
{"formula": "C14H11GdN2O11", "space_group": "P-1", "property": "band gap and magnetic moments under pressure", "method": {"name": "r²SCAN+rVV10, from cells of slightly less and more volume with the shape and atoms relaxed, at 0 K", "program": "dft", "known_error": "In our tests of r²SCAN on nine mostly stiff crystals without moments, the gap's dE/d ln V was on average 1.0 eV from the measured one and its dE/dP 7 meV per GPa, though a soft crystal's error per GPa can be many times that, and those tests say nothing of a magnet's slopes."}, "notes": ["Its molecules, chains or layers are only weakly bound to one another, so the modulus, and any slope per GPa, is rough.", "The remaining notes are on the crystal's structure and ground state.", "The gap in r²SCAN+rVV10 is typically 20 to 30% too narrow, by our tests.", "r²SCAN+rVV10 can choose the wrong magnetic order, or give one to a crystal that really has none."], "caution": "The crystal's structure or ground state is in some doubt; see the notes after the results.", "values": {"gap_slope_with_pressure_meV_per_GPa": -63.2, "gap_slope_with_log_volume_eV": 1.55, "least_direct_gap_slope_with_log_volume_eV": 1.47, "log_moment_slope_with_log_volume": 0.0, "hydrostatic_bulk_modulus_GPa": 24.5}, "structure": {"cell": {"a": 8.966, "b": 9.215, "c": 9.16, "alpha": 85.79, "beta": 90.29, "gamma": 85.33}, "sites": [["N", "2i", 0.123, 0.1668, 0.1643], ["N", "2i", 0.1362, 0.8778, 0.7256], ["H", "2i", 0.0175, 0.6623, 0.5309], ["H", "2i", 0.1318, 0.4013, 0.4108], ["H", "2i", 0.3063, 0.2451, 0.6777], ["H", "2i", 0.312, 0.5049, 0.5393], ["H", "2i", 0.3227, 0.6727, 0.0634], ["H", "2i", 0.3216, 0.585, 0.3331], ["H", "2i", 0.4016, 0.386, 0.4454], ["H", "2i", 0.4173, 0.6467, 0.9272], ["H", "2i", 0.438, 0.0229, 0.5818], ["H", "2i", 0.4598, 0.883, 0.183], ["H", "2i", 0.4918, 0.1443, 0.1], ["Gd", "2i", 0.0911, 0.6294, 0.8528], ["C", "2i", 0.0577, 0.2676, 0.8263], ["C", "2i", 0.0551, 0.999, 0.7598], ["C", "2i", 0.1027, 0.0278, 0.206], ["C", "2i", 0.1198, 0.1336, 0.755], ["C", "2i", 0.221, 0.7782, 0.3031], ["C", "2i", 0.2265, 0.9235, 0.2222], ["C", "2i", 0.259, 0.2076, 0.1325], ["C", "2i", 0.2581, 0.1408, 0.6878], ["C", "2i", 0.2714, 0.3687, 0.0988], ["C", "2i", 0.2709, 0.8854, 0.6662], ["C", "2i", 0.3323, 0.0175, 0.6367], ["C", "2i", 0.3516, 0.7425, 0.6306], ["C", "2i", 0.3656, 0.9644, 0.1764], ["C", "2i", 0.3838, 0.1083, 0.131], ["O", "2i", 0.0345, 0.3708, 0.3817], ["O", "2i", 0.0406, 0.7478, 0.0776], ["O", "2i", 0.1153, 0.3841, 0.7881], ["O", "2i", 0.1347, 0.7587, 0.404], ["O", "2i", 0.1472, 0.4477, 0.0758], ["O", "2i", 0.2928, 0.6269, 0.6768], ["O", "2i", 0.3129, 0.459, 0.4451], ["O", "2i", 0.3229, 0.6788, 0.2632], ["O", "2i", 0.3225, 0.696, 0.9579], ["O", "2i", 0.3965, 0.4152, 0.0968], ["O", "2i", 0.4678, 0.7486, 0.5574]], "relaxed_in": "r²SCAN+rVV10", "starting_structure": "a measured one from the Crystallography Open Database"}, "ground_state": {"method": "r²SCAN+rVV10", "program": "dft", "energy_above_hull_meV_per_atom": 159, "band_gap_eV": 2.93, "magnetic_order": "antiferromagnetic", "kind_of_order_is_decided_in_this_method": false}, "notes_on_the_results": {"notes": ["With 2% less and more volume (steps of 0.02 in ln V), and the shape and atoms relaxed, in the same magnetic order, the pressure changes by +0.52 and −0.46 GPa, which is a bulk modulus of 24.5 GPa. Each 1% of volume changes a by 0.38%, b by 0.09% and c by 0.52%, and the angles too.", "The r²SCAN+rVV10 gap changes by −33 meV when squeezed and by +29 meV when stretched, so dE/d ln V is 1.55 eV and dE/dP is −63.2 meV per GPa.", "The least direct gap changes by −32 meV when squeezed and by +27 meV when stretched, so its dE/d ln V is 1.47 eV and its dE/dP is −60.0 meV per GPa.", "The integral of the spin density's size, which is 0.18 μB per atom, changes by 0.00% when squeezed and by 0.00% when stretched, so d ln m/d ln V is 0.00.", "The remaining notes are on the crystal's structure and ground state.", "The crystal's relaxation moved far from the starting structure.", "Its volume ends 6% smaller than in the measured structure from which it began. The calculation leaves out thermal and zero-point expansion.", "The magnetic order is undecided, since the lowest states are too close to rank with confidence."]}, "run_times": {"this_property": ["r²SCAN+rVV10 relaxation in a fixed cell, 11 runs (78 atoms, 54 k-points, spin-polarised): from 3.7 min (1 step) to 16 min (9 steps) on 16 vCPUs, summing to 1.7 h.", "r²SCAN+rVV10 single point with band energies, 3 runs (78 atoms, 54 k-points, bands at 57 k-points, spin-polarised): 3.6 to 7.9 min each on 16 vCPUs, summing to 17 min.", "Together these used 32 vCPU-hours."]}}